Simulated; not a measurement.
{"formula": "(NH3OH)Co(HCO2)3", "space_group": "P2_12_12_1", "property": "a calculation that gave no result", "of": {"calculation": "magnetocrystalline anisotropy", "settings": {"functional": "r2SCAN", "self-consistent": false}}, "method": {"name": "magnetocrystalline anisotropy, for the crystal as relaxed in r²SCAN+U+rVV10 (U = 2.3 eV on Co)", "program": "dft"}, "notes": ["The remaining notes are on the crystal's structure and ground state.", "In our tests on oxides, the gap in r²SCAN with a U missed measured ones by 0.5 eV on average, and was about as often too wide as too narrow.", "r²SCAN+U+rVV10 can choose the wrong magnetic order, or give one to a crystal that really has none."], "structure": {"cell": {"a": 7.638, "b": 7.727, "c": 12.762}, "sites": [["N", "4a", -0.0008, 0.134, 0.2683], ["H", "4a", 0.0471, 0.659, 0.719], ["H", "4a", 0.0587, 0.1029, 0.3391], ["H", "4a", 0.092, 0.7313, 0.2193], ["H", "4a", 0.0933, 0.1737, 0.2137], ["H", "4a", 0.0935, 0.8091, 0.0402], ["H", "4a", 0.205, 0.5281, 0.2909], ["H", "4a", 0.2317, 0.7109, 0.4664], ["Co", "4a", 0.0606, 0.9931, 0.5864], ["C", "4a", 0.078, 0.2227, 0.7636], ["C", "4a", 0.1848, 0.2777, 0.0363], ["C", "4a", 0.1815, 0.7856, 0.973], ["O", "4a", 0.043, 0.3578, 0.0401], ["O", "4a", 0.0848, 0.4867, 0.2735], ["O", "4a", 0.1054, 0.3683, 0.8054], ["O", "4a", 0.1443, 0.6681, 0.9096], ["O", "4a", 0.1857, 0.1184, 0.4643], ["O", "4a", 0.1851, 0.1483, 0.7039], ["O", "4a", 0.2398, 0.182, 0.1098]], "relaxed_in": "r²SCAN+U+rVV10 (U = 2.3 eV on Co)", "starting_structure": "a measured one from the Crystallography Open Database"}, "ground_state": {"method": "r²SCAN+U+rVV10", "program": "dft", "energy_above_hull_meV_per_atom": 222, "magnetic_order": "antiferromagnetic"}, "notes_on_the_results": {"notes": ["The anisotropy is not settled, since the spins' response to spin–orbit coupling comes out unstable. An unstable response may be the method's fault, or the calculated collinear order may be no minimum."]}, "run_times": {"this_calculation": ["r²SCAN single point with force-theorem magnetic anisotropy, stopped by an error, 3 runs (76 atoms, 18 k-points, spin-polarised): 9.6 to 12 min each on 16 vCPUs (Intel Xeon), summing to 32 min."]}}